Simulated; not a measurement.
{"formula": "BaCaFeSe3", "space_group": "Cmcm", "property": "electric field gradients and quadrupole couplings", "method": {"name": "r²SCAN+rVV10", "program": "dft", "known_error": "In our tests on 74 crystals, none a known magnet or with a U, 83 quadrupole couplings lay typically 10% from the measured ones, but small ones can be far off, and in four salts with nearly degenerate d orbitals Fe's Mössbauer splittings were mostly 1.6 to 3 times too large."}, "notes": ["The gradients are for atoms at rest. Vzz is the tensor's principal value of largest size. A coupling is the size of eQVzz/h, for the isotope's tabulated quadrupole moment Q (Stone, IAEA, INDC(NDS)-0833, 2021). A site's number counts its element's sites in the structure's order.", "The gradients are those of the magnetic state, whose order, uneven filling of the orbitals or slight distortion can give a site a gradient or an asymmetry that the structure's symmetry forbids. Where it makes a site's atoms differ, the largest is given. An NQR line leaves out the hyperfine field of that order, which would split it.", "The remaining notes are on the crystal's structure and ground state.", "r²SCAN's large moments can open a gap in a chalcogenide or pnictide of Fe, Co or Ni that is really a metal, as FeSe is, though a real gap may also be over twice as wide.", "r²SCAN+rVV10 can choose the wrong magnetic order, or give one to a crystal that really has none."], "caution": "Some of these results are doubtful; see the notes after them.", "structure": {"cell": {"a": 4.272, "b": 13.81, "c": 10.954}, "sites": [["Ba", "4c", 0, 0.2597, 0.25], ["Ca", "4a", 0, 0, 0], ["Fe", "4c", 0, 0.5378, 0.25], ["Se", "4c", 0, 0.9368, 0.25], ["Se", "8f", 0, 0.3622, 0.5688]], "relaxed_in": "r²SCAN+rVV10", "starting_structure": "a calculated one from the Open Quantum Materials Database"}, "values": {"sites": {"Ba": {"Vzz_1e21_V_per_m2": 3.28, "asymmetry": 0.77, "Vzz_axis": "along c", "isotope": "137Ba", "quadrupole_coupling_size_MHz": 18.7, "highest_NQR_line_MHz": 10.2}, "Ca": {"Vzz_1e21_V_per_m2": 0.6, "asymmetry": 0.79, "isotope": "43Ca", "quadrupole_coupling_size_MHz": 0.594, "highest_NQR_line_MHz": 0.119}, "Fe": {"Vzz_1e21_V_per_m2": -10.9, "asymmetry": 0.99}, "Se1": {"Vzz_1e21_V_per_m2": 9.28, "asymmetry": 0.72}, "Se2": {"Vzz_1e21_V_per_m2": 6.83, "asymmetry": 0.01}}}, "ground_state": {"method": "r²SCAN+rVV10", "program": "dft", "energy_above_hull_meV_per_atom": 54, "magnetic_order": "antiferromagnetic"}, "notes_on_the_results": {"notes": ["Where the asymmetry is near 1, Vzz's sign and axis say little."]}, "run_times": {"this_property": ["r²SCAN+rVV10 single point with electric field gradients (12 atoms, 144 k-points, spin-polarised): 50 s on 16 vCPUs (AMD EPYC)."]}}